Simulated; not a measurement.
{"formula": "Ba3As2P4O16", "space_group": "C2/c", "property": "point defect", "of": {"defect": "O vacancy", "site": ["O", "8f", 0.1823, 0.1588, 0.4561]}, "method": {"name": "DD-RSH-CAM supercell at one k-point, with the atoms held where r²SCAN left them after a search in PBEsol, and corrected for its size", "program": "VASP 6.6.1, with our DFT code for the band gap and the permittivities, and pydefect 0.10.1 for the correction", "known_error": "Seven anion vacancies' levels were 0.2 eV from measured ones on average."}, "notes": ["Only the nearest neighbours are listed, so longer bonds may be left out.", "In our tests on nine oxides of Zn, Cd or main-group metals, DD-RSH-CAM's gap was always wider than the measured one, by 0.7 eV on average. So this gap may be too wide, and levels may lie nearer one edge or both than is given.", "The remaining notes are on the crystal's structure and ground state.", "The gap in r²SCAN is typically 20 to 30% too narrow, by our tests."], "caution": "Some of these results are doubtful; see the notes after them.", "structure": {"cell": {"a": 20.761, "b": 8.51, "c": 8.934, "beta": 107.73}, "sites": [["Ba", "4e", 0, 0.0321, 0.25], ["Ba", "8f", 0.2125, 0.0695, 0.7742], ["As", "8f", 0.0946, 0.4818, 0.6779], ["P", "8f", 0.1185, 0.2011, 0.0099], ["P", "8f", 0.1413, 0.3057, 0.4436], ["O", "8f", 0.0657, 0.2972, 0.3834], ["O", "8f", 0.0838, 0.07, 0.072], ["O", "8f", 0.0844, 0.3641, 0.0389], ["O", "8f", 0.1027, 0.1924, 0.8319], ["O", "8f", 0.163, 0.381, 0.6169], ["O", "8f", 0.1647, 0.4337, 0.339], ["O", "8f", 0.1823, 0.1588, 0.4561], ["O", "8f", 0.1945, 0.2054, 0.0928]], "relaxed_in": "r²SCAN", "starting_structure": "a guess, made by putting other elements into another crystal's structure, and relaxing or resizing it with learned potentials"}, "values": {"host_band_gap_eV": 8.4, "stable_charges": [2, 1, 0], "further_charges_may_be_stable": true, "transition_levels": [{"charges": "+2/+1", "above_valence_band_eV": 4.21, "below_conduction_band_eV": 4.18}, {"charges": "+1/0", "above_valence_band_eV": 4.64, "below_conduction_band_eV": 3.75}]}, "ground_state": {"method": "r²SCAN", "program": "our DFT code", "energy_above_hull_meV_per_atom": 0, "magnetic_order": "none"}, "notes_on_the_results": {"notes": ["Charges from +2 to 0 were calculated, in a supercell of 100 atoms whose images lie 11.2 Å apart. There, at one mean-value k-point, away from Γ, VASP relaxed eight defect structures with PBEsol, and then, with r²SCAN, the best at each charge that the defect held. A relaxation stops, often at its first step in the second functional, once it is predicted to gain under 4 meV more in the first or 8 meV in the second, and that gain is counted. One that runs out of steps may have up to 50 meV left. The size correction (after Kumagai and Oba) uses a static permittivity of 7.0 to 10.0 by axis. Of three sites it is on the one that is lowest at a charge of +2, by 0.84 and 0.89 eV in PBEsol. Its other charges were started only there, and on another site its levels may differ. Of the eight sites that O has, only three were calculated.", "VASP then ran DD-RSH-CAM on three of the defect's structures and on the perfect cell, with the atoms held. Those are the states that were stable in r²SCAN or might become so, and the hybrid hasn't tested any other charge. The valence-band top is the perfect cell's highest level, moved by r²SCAN's step from its k-point to the true top, and the gap of 8.4 eV is DD-RSH-CAM's by our DFT code. DD-RSH-CAM's share of exact exchange falls from 100% at short range to 34% at long range, which is the inverse of the crystal's electronic permittivity, and is half way between at 0.4 Å.", "As the Fermi level rises through the gap, the defect's charge goes from +2 to +1, then 0. (+2/+1) lies 4.21 eV above the valence-band top and 4.18 eV below the conduction-band bottom. (+1/0) lies 4.64 eV above the valence-band top and 3.75 eV below the conduction-band bottom. No negative state was found to be stable in the gap.", "Counting from the valence-band top, the study from r²SCAN's energies, in HSE06's gap of 6.2 eV, has (+2/0) at 2.74 eV. That puts (+2/0) 3.42 eV below HSE06's conduction-band bottom.", "At a charge of +2, one P atom nearby moves 1.4 Å away from the site, and then has 4 O at 1.47 to 1.59 Å. At a charge of +1, with one unpaired electron and 78% of the atoms' spin on one As, one P atom nearby moves 1.1 Å away from the site, and then has 4 O at 1.49 to 1.62 Å. At a charge of 0, its nearest P (at first 1.50 Å away) moves about 0.2 Å inwards.", "At a charge of +1, DD-RSH-CAM leaves a force of 1.5 eV/Å, net of any in the perfect cell, on an atom, so that state might gain up to some tenths of an eV by relaxing.", "No run was made at a negative charge, since the search stops where PBEsol shows no level of the defect's own for more electrons, so such a state isn't ruled out."]}, "run_times": {"this_property": ["Our DFT code, r²SCAN DFPT permittivity and Born charges with their ground state (50 atoms, 15 k-points, further k-points of its own for the field's response): 64 s on 16 vCPUs (Intel Xeon).", "Our DFT code, RPA@r²SCAN dielectric matrix at one q-point with its ground state (50 atoms, 1 k-point, 3,136 empty bands, 100 eV screening cutoff): 2.5 min on 16 vCPUs (AMD EPYC).", "Our DFT code, DD-RSH-CAM single point (50 atoms, 9 k-points): 4.7 min on 16 vCPUs (AMD EPYC).", "Our DFT code, DD-RSH-CAM's screened stand-in single point with band energies (50 atoms, 9 k-points, bands at 3 k-points): 8.0 min on 16 vCPUs (Intel Xeon).", "Our DFT code, r²SCAN single point (50 atoms, 15 k-points): 16 s on 16 vCPUs (Intel Xeon).", "Our DFT code, HSE06 single point with band energies (50 atoms, 9 k-points, bands at 3 k-points): 8.6 min on 16 vCPUs (Intel Xeon).", "Our DFT code, r²SCAN single point with band energies (50 atoms, 36 k-points, bands at 4 k-points): 11 s on 16 vCPUs (AMD EPYC).", "Our DFT code, r²SCAN DFPT Γ-point phonons, permittivity and Born charges with their ground state (50 atoms, 15 k-points, further k-points of its own for the field's response): 4.7 min on 16 vCPUs (Intel Xeon).", "pydefect, finite-size charge corrections, 10 runs: 2 to 4 s each on 4 vCPUs (AMD EPYC), summing to 25 s.", "Its runs, timed or not, include those on the perfect crystal, and the semilocal search for the defect's structures."]}}